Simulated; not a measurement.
{"formula": "Sc7P3", "space_group": "P6_3mc", "property": "magnetic ground state among collinear orders", "method": {"name": "r²SCAN", "program": "dft", "known_error": "On metals with no moment on V to Ni or in an f shell in our tests, it told rightly whether a magnet has a net moment or is an antiferromagnet in 4 of 7, gave moments to 7 of 18 that have no magnetic order, and made weak magnets' moments several times too large. Its competing phases and elements may have used one too. Put on one zero, their energies agreed within 0.13 meV per atom in nine of ten, but about one magnetic run in fifty ended in another state."}, "notes": ["The moments are spins alone, and a site's is that within a sphere whose radius is about 0.4 of its atom's shortest bond.", "A label such as Sc1 counts that element's sites, in the structure's order."], "caution": "Some of these results are doubtful; see the notes after them.", "structure": {"cell": {"a": 8.97, "c": 5.675}, "sites": [["Sc", "2b", "1/3", "2/3", 0], ["Sc", "6c", 0.1237, 0.8763, 0.1715], ["Sc", "6c", 0.4651, 0.5349, 0.4356], ["P", "6c", 0.1915, 0.8085, 0.728]], "relaxed_in": "r²SCAN", "starting_structure": "a calculated one from the Materials Project"}, "values": {"magnetic_order": "ferromagnetic", "kind_of_order_is_decided_in_this_method": true, "net_moment_μB_per_formula_unit": 1.1, "magnetisation_T": 0.065, "site_moments_μB": {"Sc1": 0.09, "Sc3": 0.15}, "spin_polarisation_at_fermi_level_percent": -28, "list_of_orders": [{"order": "parallel spins", "energy_meV_per_magnetic_atom": 0}, {"order": "no moments", "energy_meV_per_magnetic_atom": 16.1}]}, "ground_state": {"method": "r²SCAN", "program": "dft", "energy_above_hull_meV_per_atom": 9}, "notes_on_the_results": {"notes": ["By their coarse meshes of k-points, the list's energies can be several meV off.", "The polarisation is averaged over about 0.1 eV, and is negative since it favours the minority spin.", "DFT often gives a metal weak moments that the real one lacks, so this one's may not be real.", "This is the lowest state found from 11 collinear starts. The list's distances and energies, per magnetic atom, are from rougher runs with fewer k-points, on the structure relaxed from parallel spins. With the two compared states relaxed and with the full k-points, the best other state lies 14.7 meV per magnetic atom higher. The atoms that count as magnetic here are 4/7 of the Sc."]}}